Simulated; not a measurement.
{"formula": "Ca3Ir4Si4", "space_group": "Immm", "property": "Bader charges", "method": {"name": "r²SCAN, with Bader's analysis of the density", "program": "our DFT code", "known_error": "In our tests on over 100 crystals, our DFT code's and VASP's mean charges of an element differed by 0.01 e in the median, and by about 0.3 e at most, in perchlorates, where our DFT code's match a calculation with all the electrons."}, "notes": ["Sites are numbered by element in the order of the structure's list, and are given only where an element's atoms differ by 0.05 e or more.", "A Bader charge is not an oxidation state: in a salt it's usually smaller, and in an alloy it also counts how the atoms share the space.", "Our own script averages the atoms' charges, and gives any maximum of the density on a bond between two like atoms of a non-metal or metalloid to those atoms.", "Electrons between the atoms, as in an electride, count as an atom's unless the density has a maximum there.", "The values leave out spin–orbit coupling."], "structure": {"cell": {"a": 3.982, "b": 4.212, "c": 24.267}, "sites": [["Ca", "2a", 0, 0, 0], ["Ca", "4j", 0.5, 0, 0.1445], ["Ir", "4i", 0, 0, 0.2491], ["Ir", "4j", 0.5, 0, 0.4003], ["Si", "4i", 0, 0, 0.4503], ["Si", "4j", 0.5, 0, 0.3017]], "relaxed_in": "r²SCAN", "starting_structure": "a calculated one from the Alexandria database"}, "values": {"mean_charges_e": {"Ca": 1.43, "Ir": -1.81, "Si": 0.73}, "charges_of_unlike_sites_e": {"Ir1": -1.52, "Ir2": -2.09, "Si1": 0.27, "Si2": 1.2}, "mean_basin_volumes_Å3": {"Ca": 12.9, "Ir": 26.6, "Si": 14.6}}, "ground_state": {"method": "r²SCAN", "program": "our DFT code", "energy_above_hull_meV_per_atom": 75, "magnetic_order": "none"}, "notes_on_the_results": {"notes": ["The remaining notes are on the crystal's structure and ground state.", "The crystal lies 75 meV per atom above another structure of this formula, a measured one (COD 1532208) in space group I-43m."]}, "run_times": {"this_property": ["Our DFT code, r²SCAN single point with Bader charges (11 atoms, 560 k-points): 17 s on 16 vCPUs (AMD EPYC)."]}}